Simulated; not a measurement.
{"formula": "BiSbTe3", "space_group": "P2/m", "property": "a dopant's or impurity's charge states, levels and formation energy", "of": {"defect": "interstitial B"}, "series": ["Guests between the atoms in BiSbTe3 (P2/m)", "B between the atoms in different crystals"], "results": {"r²SCAN+rVV10": {"method": {"name": "r²SCAN+rVV10 supercell at one k-point, searched from several starting structures in PBEsol, corrected for its size, and set against HSE06's band edges, with the energies of the states that are stable or nearly so from a larger supercell of 100 atoms at four k-points", "program": "VASP 6.6.1 for the supercells and the alignment of the band edges, and our DFT code for the host's permittivities, gap in HSE06 and competing phases, with our own scripts for the search, the relaxations and the size correction", "known_error": "As it's run here, against 10 measured levels of interstitials (all in Si or Ge), this method was 0.08 eV off on average, or 7% of the gap (18% at worst), where guessing mid-gap is 27% off. Any that it didn't find in the gap (2) count as at its edge. That passed our mark. For impurities of all sorts it missed our pass mark in Ge, since it lacked over a fifth of the levels and it often mistook the change from one guest to another: 29 levels were 24% of the gap off on average, and mostly too high. The tests of the method as it's run here weren't blind: the calculation, and our rules for which values count, were refined after results on those cases had been seen, though nothing was fitted to them. Formation energies were checked only for 8 interstitial 3d metals in Si, and were 0.43 eV (16%) from measured ones on average, and mostly too low.", "formation_energies": "They are VASP's, all lowered by 0.06 eV, which is our DFT code's difference from it on single points at a charge of +1, each with its own elements. That is because VASP's PAW files here are lighter."}, "values": {"host_band_gap_in_HSE06_eV": 0.6, "stable_charges": [3, 1, 0], "further_charges_may_be_stable": true, "transition_levels": [{"charges": "+3/+1", "above_valence_band_eV": 0.26, "below_conduction_band_eV": 0.35}, {"charges": "+1/0", "rests_on": "a hydrogen-like model with r²SCAN's band mass", "above_valence_band_eV": 0.6, "below_conduction_band_eV": 0.0, "kind": "shallow donor"}], "formation_energy_with_fermi_level_at_valence_band_top_eV": {"+3": 1.35, "+2": 1.64, "+1": 1.86, "0": 2.47, "-1": 3.34}, "formation_energy_with_fermi_level_in_mid_gap_eV": 2.17, "growth_for_these_energies": {"favours_the_defect": "most", "chemical_potentials_from_elements_at_0_K_eV": {"B": 0.0}, "in_equilibrium_with": ["elemental B"]}}, "bader_charges": {"method": "Bader's partition of r²SCAN+rVV10's density in our DFT code, on VASP's structures and spins, in units of e. They are usually much smaller than formal charges.", "by_the_cell's_charge": {"+3": {"guest": -0.07, "nearest_neighbours": [{"element": "Sb", "count": 1, "mean_charge": 0.55, "in_the_perfect_crystal": 0.6}, {"element": "Te", "count": 3, "mean_charge": -0.35, "in_the_perfect_crystal": -0.58}]}, "+1": {"guest": -0.09, "nearest_neighbours": [{"element": "Sb", "count": 1, "mean_charge": 0.54, "in_the_perfect_crystal": 0.6}, {"element": "Te", "count": 3, "mean_charge": -0.4, "in_the_perfect_crystal": -0.58}]}}}, "second_code": {"method": "Our DFT code repeated the stable states in r²SCAN+rVV10 as single points on VASP's structures and spins, with its own PAW files and its own energies of the elements. It then searched each for a lower electronic state, with the spin free and the atoms held. The structures, the band edges, any change in a larger supercell and any hydrogen-like estimate are taken from the first calculation, so those aren't checked.", "levels_above_valence_band": {"(+3/+1)": {"VASP_eV": 0.26, "dft_eV": 0.26, "difference_as_percent_of_the_gap": 0.8}}, "formation_energy_from_the_elements_in_mid_gap": {"VASP_eV": 2.23, "dft_eV": 2.17, "difference_as_percent": -2.7}, "search_by_charge": {"+3": "It found no state more than 0.05 eV lower.", "+1": "It found no state more than 0.05 eV lower."}}, "g0w0": {"method": "Our DFT code ran G₀W₀ from r²SCAN, without spin–orbit coupling, on the host's own cell, with a k-mesh of 4×2×2, and on the defect's closed shells, with the supercell's 50 sites and one k-point. A closed shell's quasiparticle gives the level with the atoms held, and our own code corrects that for the cell's size, taking its charge as a point. VASP's energy of the relaxation that follows is added where an electron leaves, and subtracted where one arrives. A level that takes several electrons at once is the mean of its steps. These levels weren't converged in the cell's size or checked against measurements, and a d or f level can depend strongly on the functional from which G₀W₀ starts.", "host's_gap_eV": 0.57, "levels": {"(+3/+1)": {"r²SCAN+rVV10's_level_as_percent_of_HSE06's_gap": 42, "G₀W₀'s_level_above_its_valence_band_eV": 0.2, "as_percent_of_its_gap": 35, "steps": [{"from_charge": 3, "to_charge": 2, "G₀W₀'s_level_with_the_atoms_held_eV": 0.5, "r²SCAN+rVV10's_relaxation_energy_eV": 0.24}, {"from_charge": 1, "to_charge": 2, "G₀W₀'s_level_with_the_atoms_held_eV": -0.07, "r²SCAN+rVV10's_relaxation_energy_eV": 0.18, "change_in_a_larger_supercell_eV": 0.04}]}}}}, "HSE06": {"method": {"name": "HSE06 supercell at one k-point, with the atoms relaxed from where r²SCAN+rVV10 left them after a search in PBEsol, and corrected for its size, with r²SCAN+rVV10's changes of energy in a larger supercell of 100 atoms at four k-points", "program": "Our DFT code, after the semilocal runs in VASP 6.6.1, with our own scripts for the search, the relaxations and the size correction", "known_error": "As it's run here, against 9 measured levels of interstitials (all in Si or Ge), this method was 0.13 eV off on average, or 12% of the gap (28% at worst), where guessing mid-gap is 26% off. Any that it didn't find in the gap (2) count as at its edge. That missed our pass mark, since it lacked over a fifth of the levels. It gave no value for 1 more. For impurities of all sorts it missed our pass mark in Ge, since it lacked over a fifth of the levels and it often mistook the change from one guest to another: 30 levels were 24% of the gap off on average, and mostly too high. The tests of the method as it's run here weren't blind: the calculation, and our rules for which values count, were refined after results on those cases had been seen, though nothing was fitted to them."}, "values": {"host_band_gap_eV": 0.63, "stable_charges": [3, 1, 0], "further_charges_may_be_stable": true, "transition_levels": [{"charges": "+3/+1", "above_valence_band_eV": 0.29, "below_conduction_band_eV": 0.35}, {"charges": "+1/0", "rests_on": "a hydrogen-like model with r²SCAN's band mass", "above_valence_band_eV": 0.63, "below_conduction_band_eV": 0.0, "kind": "shallow donor"}]}}, "DD-RSH-CAM": {"method": {"name": "DD-RSH-CAM supercell at one k-point, with the atoms relaxed from where r²SCAN+rVV10 left them after a search in PBEsol, and corrected for its size, with r²SCAN+rVV10's changes of energy in a larger supercell of 100 atoms at four k-points", "program": "Our DFT code, after the semilocal runs in VASP 6.6.1, with our own scripts for the search, the relaxations and the size correction", "known_error": "As it's run here, against 9 measured levels of interstitials (all in Si or Ge), this method was 0.23 eV off on average, or 20% of the gap (54% at worst), and mostly too high, where guessing mid-gap is 26% off. Any that it didn't find in the gap (2) count as at its edge. That missed our pass mark, since it lacked over a fifth of the levels. It gave no value for 1 more. For impurities of all sorts it missed our pass mark in Ge, since it lacked over a fifth of the levels and it often mistook the change from one guest to another: 30 levels were 23% of the gap off on average, and mostly too high. The tests of the method as it's run here weren't blind: the calculation, and our rules for which values count, were refined after results on those cases had been seen, though nothing was fitted to them."}, "values": {"host_band_gap_eV": 0.47, "stable_charges": [3, 1, 0], "further_charges_may_be_stable": true, "transition_levels": [{"charges": "+3/+1", "above_valence_band_eV": 0.16}, {"charges": "+1/0", "rests_on": "a hydrogen-like model with r²SCAN's band mass", "above_valence_band_eV": 0.47, "below_conduction_band_eV": 0.0, "kind": "shallow donor"}]}}}, "formation_energy_from_the_elements_in_mid_gap": {"about": "The guest comes from its element at 0 K, and any atom that it replaces returns to its own, so no compound limits their chemical potentials. The Fermi level is in the middle of HSE06's gap, and each method has its own lowest charge there. The elements have r²SCAN's structures and magnetic orders in each method, but for weak moments and moves worth under 0.05 eV, and any change that r²SCAN found in a larger supercell is added in each. Unless it's noted otherwise, the r²SCAN and rev-vdW-DF2 values are VASP's, shifted by our DFT code's difference from it on single points in r²SCAN. The HSE06 value comes from the same code and supercells as its levels, with no dispersion forces. The rev-vdW-DF2 value comes from single points in VASP on r²SCAN's structures and spins, at each charge within 0.5 eV of the lowest in r²SCAN. HSE06's and rev-vdW-DF2's formation energies haven't been checked against measurements.", "r²SCAN+rVV10": {"program": "VASP, shifted towards our DFT code", "charge": 1, "energy_eV": 2.17}, "HSE06": {"program": "our DFT code", "charge": 1, "energy_eV": 2.07, "by_charge_with_fermi_level_at_valence_band_top_eV": {"+3": 1.17, "+1": 1.75}}, "rev-vdW-DF2": {"program": "VASP, shifted towards our DFT code", "charge": 1, "energy_eV": 2.26}, "agreement": {"on_the_sign": "they agree", "spread_eV": 0.19, "spread_as_percent_of_the_mean_size": 9}}, "explaining_quantities": {"about": "These are for the first supercell, and the charges that came out stable, except those whose energy is only an estimate. Each functional relaxes from the last one's structure, and stops once it's predicted to gain under 8 meV more (16 in r²SCAN, after its first step), so distances may be a few hundredths of an Å off its own minimum, or still the last one's. One k-point can split bonds that should be equal, by as much as 6% for a soft centre in a narrow gap, and so a splitting of that size doesn't show a real distortion. A guest's move off its site may be false too. Orbitals are Kohn–Sham ones at the supercell's one k-point, which misses the band edges, and count from that functional's own valence-band top with no correction for the cell's charge, so they aren't transition levels. The nearest atoms needn't all be bonded.", "host_band_edges_on_r²SCAN+rVV10's_structure_with_the_mean_potentials_aligned": {"r²SCAN+rVV10": {"valence_band_top_eV": 0.0, "conduction_band_bottom_eV": 0.44}, "HSE06": {"valence_band_top_eV": -0.16, "conduction_band_bottom_eV": 0.44}}, "host_static_permittivity_in_r²SCAN_principal_values": [27.1, 157.0, 159.9], "r²SCAN+rVV10": {"moments_and_shares": "within VASP's atomic spheres", "by_charge": {"+3": {"nearest_atoms_Å": {"Te": [2.27, 2.28, 2.3], "Sb": [2.28]}, "largest_move_of_a_host_atom_Å": 0.91, "the_cell's_moment_μB": 0, "highest_filled_orbital": {"eV": -0.22, "percent_on_the_guest": 1}, "lowest_empty_orbital": {"eV": 0.38, "percent_on_the_guest": 3}}, "+1": {"nearest_atoms_Å": {"Te": [2.29, 2.3, 2.32], "Sb": [2.33]}, "largest_move_of_a_host_atom_Å": 1.38, "the_cell's_moment_μB": 0, "highest_filled_orbital": {"eV": -0.09, "percent_on_the_guest": 1}, "lowest_empty_orbital": {"eV": 0.7, "percent_on_the_guest": 1}}}}, "HSE06": {"moments_and_shares": "Hirshfeld's and Voronoi's, in our DFT code", "by_charge": {"+3": {"nearest_atoms_Å": {"Sb": [2.25], "Te": [2.26, 2.27, 2.28]}, "largest_move_of_a_host_atom_Å": 0.89, "the_cell's_moment_μB": 0, "highest_filled_orbital": {"eV": -0.19, "percent_on_the_guest": 1}, "lowest_empty_orbital": {"eV": 0.76, "percent_on_the_guest": 2}}, "+1": {"nearest_atoms_Å": {"Te": [2.28, 2.29, 2.3], "Sb": [2.31]}, "largest_move_of_a_host_atom_Å": 1.39, "the_cell's_moment_μB": 0, "highest_filled_orbital": {"eV": -0.08, "percent_on_the_guest": 2}, "lowest_empty_orbital": {"eV": 0.98, "percent_on_the_guest": 1}}}}, "DD-RSH-CAM": {"moments_and_shares": "Hirshfeld's and Voronoi's, in our DFT code", "by_charge": {"+3": {"nearest_atoms_Å": {"Sb": [2.27], "Te": [2.27, 2.28, 2.29]}, "largest_move_of_a_host_atom_Å": 0.9, "the_cell's_moment_μB": 0, "highest_filled_orbital": {"eV": -0.22, "percent_on_the_guest": 1}, "lowest_empty_orbital": {"eV": 0.53, "percent_on_the_guest": 2}}, "+1": {"nearest_atoms_Å": {"Te": [2.29, 2.3, 2.31], "Sb": [2.32]}, "largest_move_of_a_host_atom_Å": 1.39, "the_cell's_moment_μB": 0, "highest_filled_orbital": {"eV": -0.1, "percent_on_the_guest": 2}, "lowest_empty_orbital": {"eV": 0.79, "percent_on_the_guest": 1}}}}}, "structure": {"host": {"relaxed_in": "r²SCAN+rVV10", "relaxed_by": "our DFT code", "cell": {"a": 7.526, "b": 4.339, "c": 10.692, "beta": 103.61}, "sites": [["Bi", "2m", 0.3967, 0, 0.1951], ["Sb", "2n", 0.1013, 0.5, 0.8084], ["Te", "1a", 0, 0, 0], ["Te", "1e", 0.5, 0.5, 0], ["Te", "2m", 0.2064, 0, 0.646], ["Te", "2n", 0.2771, 0.5, 0.3604]], "starting_structure": "an ordered model of a disordered alloy, made by putting other elements into a structure from the Materials Project or the Crystallography Open Database and relaxing it with the learned potential PET-OMat"}, "defect_in_r²SCAN+rVV10": {"supercell_vectors_Å": [[-7.526, 8.678, 0.004], [5.016, 4.339, 10.388], [2.51, 8.678, -10.393]], "the_16_nearest_atoms_from_the_guest_by_charge_Å": {"+3": [["Te", 1.1, -1.91, -0.57], ["Sb", -0.02, -0.01, 2.28], ["Te", 1.09, 1.92, -0.55], ["Te", -2.23, 0.0, -0.56], ["Bi", -1.27, 2.15, -2.75], ["Sb", 2.5, -0.02, -2.75], ["Bi", -1.3, -2.23, -2.75], ["Te", -1.27, 2.3, 3.28], ["Te", -1.29, -2.34, 3.28], ["Te", 2.6, -0.04, 3.35], ["Te", -0.01, 0.0, -4.46], ["Bi", 3.75, -2.2, 1.35], ["Bi", 3.76, 2.19, 1.45], ["Sb", -0.01, 4.38, 1.37], ["Sb", -0.03, -4.39, 1.34], ["Bi", -3.84, -2.15, 1.44]], "+1": [["Te", 1.07, -1.86, -0.81], ["Te", 1.06, 1.89, -0.77], ["Te", -2.19, -0.01, -0.76], ["Sb", -0.06, -0.01, 2.33], ["Bi", -1.27, 2.15, -3.0], ["Sb", 2.48, 0.0, -3.07], ["Te", 2.79, 0.05, 2.87], ["Bi", -1.28, -2.16, -3.12], ["Te", -1.25, 2.63, 2.76], ["Te", -1.4, -2.71, 2.75], ["Bi", 3.73, -2.15, 0.99], ["Bi", -3.76, 2.24, 1.02], ["Bi", -3.78, -2.21, 1.02], ["Sb", -0.04, -4.43, 0.88], ["Bi", 3.8, 2.22, 1.01], ["Sb", 0.02, 4.44, 0.9]]}}}, "notes": {"on all the methods": ["Charges from +3 to −1 were calculated, in a supercell of 50 atoms whose images lie 11.5 Å apart. There, at one mean-value k-point, away from Γ, VASP relaxed 197 defect structures with PBEsol, and then, with r²SCAN+rVV10, the best at each charge that the defect held. A relaxation stops, often at its first step in the second functional, once it is predicted to gain under 4 meV more in the first or 8 meV in the second (16 after its first step), and that gain is counted. One that runs out of steps may have up to 50 meV left. The size correction (after Kumagai and Oba) uses a static permittivity of 27 to 160 by axis. Across a direct gap of only 0.47 eV that permittivity may be too large, and so the correction too small. It may also be unconverged. Of the structures in PBEsol, 108 began from random places, at charges of +3, +2, +1, 0 and −1, and 25 of these came to no usable end. An earlier best structure at each such charge was also relaxed further in PBEsol, towards a tolerance of 0.2 meV. Where PBEsol left other forms near the best there, the lowest few were relaxed in r²SCAN+rVV10 too. Last, five in PBEsol began from the best structure of a nearby charge. That stage, with its finds carried to nearby charges, lowered the first supercell's own state by 0.13 eV at +3, 0.29 eV at +2, 0.35 eV at +1 and 0.55 eV at 0. Since the first supercell's size can decide between close structures, four more of them, at charges of +3 and +2, were relaxed in r²SCAN+rVV10 in a larger one too. For the charge +3 such a structure lies 0.16 eV (26% of HSE06's gap) below the earlier choice there, and 0.07 eV above it in the first supercell. It takes that one's place in both cells. A structure that was replaced didn't go on to the hybrids, in which it could be the lower.", "That near the valence-band top, and at so high a charge, (+3/+1) may not lie in the gap at all, given the error of the correction for the cell's size. No sure result came of the search for a distortion that traps an electron at a charge of +3, so a lower state at a charge of +2 may have been missed.", "Only its likeliest places and some random ones were calculated, so a lower one may have been missed.", "A guest that takes a host atom's site, and leaves that atom between the others, can count as this defect too, but the search often misses such forms. The values aren't compared with those of the two as separate defects, which may cost less.", "Only the nearest neighbours are listed, so longer bonds may be left out.", "Every value leaves out spin–orbit coupling, which in r²SCAN+rVV10 narrows the host's gap by 0.35 eV (78%).", "The host was relaxed with its symmetry kept. On a coarser k-mesh that both codes took, VASP's gap with the supercell's PAW files differs from our DFT code's in HSE06 by −0.069 eV (−11.4%), and in DD-RSH-CAM by −0.055 eV (−11.9%). The conduction-band bottom is set by our DFT code's gap, so depths below it from VASP's cells would change by as much against VASP's own.", "DD-RSH-CAM's share of exact exchange comes from the electronic permittivity in r²SCAN, and wasn't made self-consistent. Fitted to the screening in the random-phase approximation on r²SCAN's bands, its inverse range is 1.17 Å⁻¹.", "Spin–orbit coupling closes the host's gap in r²SCAN, or nearly does, and may invert its bands, so that gap's change may understate how far the edges move.", "The search can still miss a lower structure. In 91 settled defects of a random sample, twelve further random starting structures at each charge that they held lowered the least energy at some Fermi level by over 0.1 eV in 11, in r²SCAN's first supercell. The median of those falls was 0.4 eV (17% of the gap), and the largest 1.9 eV. Counting unstable charges too, 27 of 424 states fell by over 0.1 eV. This record's search had one more round than was tested there, and how often that still misses a structure wasn't measured.", "At a charge of +3, +2 and +1, the search's last stage replaced its earlier state, for a gain of under 0.5 eV. That earlier state could still be the lower in a larger supercell or a hybrid.", "To scale any error here, 0.1 eV is 17% of this crystal's gap in HSE06. The tests and other runs of ours that the methods' notes cite mostly used earlier builds of the programs."], "on r²SCAN+rVV10": ["Aligned by the mean electrostatic potential, HSE06's valence-band top lies 0.16 eV below r²SCAN+rVV10's, and its conduction-band bottom 0.01 eV above r²SCAN+rVV10's, whose gap is 0.44 eV with the supercell's settings. Unless it is said below, a deep level stays put while those edges move, so its depth changes by that edge's shift.", "With r²SCAN+rVV10, VASP also relaxed the states that are stable or nearly so in a larger supercell, of 100 atoms whose images lie 15.1 Å apart, and corrected them likewise. That changed their energies by +0.11 eV at +3, +0.11 eV at +2, +0.15 eV at +1, +0.27 eV at 0 and +0.15 eV at −1. In that cell they and the perfect crystal were last relaxed with four k-points in place of one, which by itself changed their energies by up to 0.01 eV, except that a state with a trapped or a widely spread carrier kept one, and takes that change from a state without it. The results include those changes, while the structures and the relaxation that follows a capture are the first cell's. Any other charge takes the change of the nearest one that was repeated, or of that one's earlier structure where the larger cell chose another. Counting from the valence-band top, and with the structures that the larger cell chose, the first cell alone gave (+3/+1) at 0.24 eV; (+1/0) shallow, under 0.01 eV from the conduction-band bottom by a hydrogen-like model. A still larger cell might move the formation energy by up to as much again, either way.", "The level (+3/+1) takes more than one electron at once, but there the charge +2 lies 0.03 eV higher, so near that a negative U isn't shown. The level (+1/0) is shallow: no deeper state of its electron was found by a search that began in PBEsol, and a hydrogen-like model with a calculated band mass of 0.17 free-electron masses binds it by under 0.01 eV. No negative state was found to be stable in the gap (though the crossing (+1/−1) lies only 0.13 eV inside the conduction band).", "At a charge of +3, it has 3 Te at 2.27 to 2.30 Å and 1 Sb at 2.28 Å, and one Sb atom has moved 0.9 Å away from it. At a charge of +1, it has 3 Te at 2.30 Å and 1 Sb at 2.33 Å, and one Sb atom has moved 1.4 Å away from it.", "At a charge of −1 it or the atoms near it can rearrange, but the best such structure that was found misses being stable by 0.27 eV where it comes nearest: it has 2 Sb at 2.24 to 2.26 Å and 2 Te at 2.25 to 2.30 Å, and one Sb atom has moved 0.9 Å towards it.", "At a charge of +3 the defect can capture an electron from the conduction-band bottom, which frees 0.32 eV. The atoms then move, by 5.9 amu^½ Å in mass-weighted distance, and give 0.24 eV to phonons, so the emission peaks at 0.09 eV. Of that relaxation, 0.03 eV is the correction for the cell's size, mostly for the ions' polarisation beyond it. The motion and its forces are only those within the cell. By the forces that set off that motion, the phonons' mean energy is 12 meV, and so the Huang–Rhys factor is 20. That makes the band 0.12 eV wide at half its height in the cold, and 0.26 eV at 300 K. The two states' parabolas cross 0.01 eV up, which is the classical barrier to capture without light. Any error in HSE06's gap passes into these energies. This capture is at the level (+3/+2), 0.28 eV above the valence-band top and 0.32 eV below the conduction-band bottom. That isn't among the levels above, since the state at a charge of +2 misses being stable by 0.03 eV where it comes nearest. In that state, with one unpaired electron and 67% of the atoms' spin on three Te and one Sb, it has 3 Te at 2.28 to 2.31 Å and 1 Sb at 2.29 Å, and one Sb atom has moved 1.1 Å away from it. Stiff modes rule the phonons' mean energy, so the Huang–Rhys factor is a lower bound. By these energies so much of what the capture frees goes to phonons that it would hardly give light, so its peak and width are only for information. In our tests of an earlier version of this method in GaN, emission peaks were 0.15 to 0.9 eV too low, or 4 to 26% of its gap.", "The chemical potentials rest on energies at 0 K in r²SCAN+rVV10, by our DFT code, of the elements, the host and any competing phases, each relaxed within its symmetry and searched for lower magnetic states in small cells. Those phases were picked from lists of known and predicted crystals by earlier calculations and learned potentials' estimates, so one may have been missed. Unmeasured cells that seem to be only the host with a little of the guest weren't counted."], "on HSE06": ["Our DFT code then relaxed the perfect cell and five of the defect's structures in HSE06, on the same lattice but without dispersion forces. The perfect cell's atoms moved by up to 0.05 Å, which gained 0.05 eV, and the defect's structures were given the same moves beforehand. The valence-band top and the gap of 0.63 eV are HSE06's by our DFT code for the crystal's own cell, whose atoms were relaxed likewise, but on a k-mesh and with its symmetry kept. That widened the gap by 0.03 eV.", "At each structure's end our DFT code searched for a lower electronic state, with the net spin free. The atoms were held in that search, so it can miss a state that is lower only once they have moved. For the states that count it found none more than 0.03 eV lower.", "With r²SCAN+rVV10, VASP also relaxed the states that are stable or nearly so in a larger supercell, of 100 atoms whose images lie 15.1 Å apart, and corrected them likewise. That changed their energies by +0.11 eV at +3, +0.11 eV at +2, +0.15 eV at +1, +0.27 eV at 0 and +0.15 eV at −1. In that cell they and the perfect crystal were last relaxed with four k-points in place of one, which by itself changed their energies by up to 0.01 eV, except that a state with a trapped or a widely spread carrier kept one, and takes that change from a state without it. HSE06 wasn't run in that cell, and its energies at those charges are given the same changes. Any other charge takes the change of the nearest one that was repeated, or of that one's earlier structure where the larger cell chose another.", "As the Fermi level rises through the gap, the defect's charge goes from +3 to +1, then 0. (+3/+1) lies 0.29 eV above the valence-band top and 0.35 eV below the conduction-band bottom. It takes more than one electron at once, but there the charge +2 lies 0.09 eV higher, so near that a negative U isn't shown. (+1/0) is shallow: no deeper state of its electron was found, and a hydrogen-like model with a calculated band mass of 0.17 free-electron masses binds it by under 0.01 eV. No negative state was found to be stable in the gap (though the crossing (+1/−1) lies only 0.14 eV inside the conduction band).", "Counting from the valence-band top, the study from r²SCAN+rVV10's energies, in HSE06's gap of 0.60 eV on r²SCAN's structure, has (+3/+1) at 0.26 eV; (+1/0) shallow, under 0.01 eV from the conduction-band bottom by a hydrogen-like model.", "At a charge of +3, it has 1 Sb at 2.25 Å and 3 Te at 2.27 Å, and one Sb atom has moved 0.9 Å away from it. At a charge of +1, it has 3 Te at 2.29 Å and 1 Sb at 2.31 Å, and one Sb atom has moved 1.4 Å away from it.", "At a charge of −1 it can rearrange, but the best such structure that was found misses being stable by 0.27 eV where it comes nearest: it has 2 Sb at 2.24 Å and 2 Te at 2.24 to 2.28 Å, and one Sb atom has moved 0.9 Å towards it.", "The defect's own relaxation in HSE06 gained 0.02 eV at +3, 0.02 eV at +2, 0.03 eV at +1, 0.07 eV at 0 and 0.05 eV at −1.", "The following capture's numbers are only for information, and aren't settled, since one of its two states isn't counted as stable. At a charge of +2 the defect can capture a hole from the valence-band top, which frees 0.37 eV. The atoms then move, by 6.3 amu^½ Å in mass-weighted distance, and give 0.34 eV to phonons, so the emission peaks at 0.04 eV. Of that relaxation, 0.05 eV is the correction for the cell's size, mostly for the ions' polarisation beyond it. The motion and its forces are only those within the cell. By the forces that set off that motion, the phonons' mean energy is 11 meV, and so the Huang–Rhys factor is 30. That makes the band 0.14 eV wide at half its height in the cold, and 0.31 eV at 300 K. The two states' parabolas cross 0.00 eV up, which is the classical barrier to capture without light. Any error in HSE06's gap passes into these energies. This capture is at the level (+3/+2), 0.37 eV above the valence-band top and 0.26 eV below the conduction-band bottom. That isn't among the levels above, since the state at a charge of +2 misses being stable by 0.09 eV where it comes nearest. In that state, with one unpaired electron and 62% of the atoms' spin on three Te and one Sb, it has 1 Sb at 2.27 Å and 3 Te at 2.27 to 2.29 Å, and one Sb atom has moved 1.1 Å away from it.", "A shallow level's depth isn't the hybrid's own, since the model takes the mass and permittivity that the study in r²SCAN used."], "on DD-RSH-CAM": ["Our DFT code then relaxed the perfect cell and five of the defect's structures in DD-RSH-CAM, on the same lattice but without dispersion forces. The perfect cell's atoms moved by up to 0.02 Å, which gained 0.00 eV, and the defect's structures were given the same moves beforehand. The valence-band top and the gap of 0.47 eV are DD-RSH-CAM's by our DFT code for the crystal's own cell, whose atoms were relaxed likewise, but on a k-mesh and with its symmetry kept. That widened the gap by 0.01 eV. DD-RSH-CAM's share of exact exchange falls from 100% at short range to 3% at long range, which is the inverse of the crystal's electronic permittivity, and is half way between at 0.4 Å.", "At each structure's end our DFT code searched for a lower electronic state, with the net spin free. The atoms were held in that search, so it can miss a state that is lower only once they have moved. For the states that count it found none more than 0.03 eV lower.", "With r²SCAN+rVV10, VASP also relaxed the states that are stable or nearly so in a larger supercell, of 100 atoms whose images lie 15.1 Å apart, and corrected them likewise. That changed their energies by +0.11 eV at +3, +0.11 eV at +2, +0.15 eV at +1, +0.27 eV at 0 and +0.15 eV at −1. In that cell they and the perfect crystal were last relaxed with four k-points in place of one, which by itself changed their energies by up to 0.01 eV, except that a state with a trapped or a widely spread carrier kept one, and takes that change from a state without it. DD-RSH-CAM wasn't run in that cell, and its energies at those charges are given the same changes. Any other charge takes the change of the nearest one that was repeated, or of that one's earlier structure where the larger cell chose another.", "As the Fermi level rises through the gap, the defect's charge goes from +3 to +1, then 0. (+3/+1) lies 0.16 eV above the valence-band top and 0.31 eV below the conduction-band bottom. It takes more than one electron at once, but there the charge +2 lies 0.06 eV higher, so near that a negative U isn't shown. (+1/0) is shallow: no deeper state of its electron was found, and a hydrogen-like model with a calculated band mass of 0.17 free-electron masses binds it by under 0.01 eV. No negative state was found to be stable in the gap (though the crossing (+1/−1) lies only 0.16 eV inside the conduction band).", "Counting from the valence-band top, the study from r²SCAN+rVV10's energies, in HSE06's gap of 0.6 eV, has (+3/+1) at 0.26 eV; (+1/0) shallow, under 0.01 eV from the conduction-band bottom by a hydrogen-like model. That puts (+3/+1) 0.35 eV below HSE06's conduction-band bottom.", "At a charge of +3, it has 1 Sb at 2.27 Å and 3 Te at 2.28 Å, and one Sb atom has moved 0.9 Å away from it. At a charge of +1, it has 3 Te at 2.30 Å and 1 Sb at 2.32 Å, and one Sb atom has moved 1.4 Å away from it.", "At a charge of −1 it can rearrange, but the best such structure that was found misses being stable by 0.33 eV where it comes nearest: it has 2 Sb at 2.23 to 2.26 Å and 2 Te at 2.25 to 2.29 Å, and one Sb atom has moved 0.9 Å towards it.", "The defect's own relaxation in DD-RSH-CAM gained 0.01 eV at +3, 0.01 eV at +2, 0.01 eV at +1, 0.02 eV at 0 and 0.02 eV at −1.", "The following capture's numbers are only for information, and aren't settled, since one of its two states isn't counted as stable. At a charge of +3 the defect can capture an electron from the conduction-band bottom, which frees 0.24 eV. The atoms then move, by 6.1 amu^½ Å in mass-weighted distance, and give 0.23 eV to phonons, so the emission peaks at 0.01 eV. Of that relaxation, 0.03 eV is the correction for the cell's size, mostly for the ions' polarisation beyond it. The motion and its forces are only those within the cell. By the forces that set off that motion, the phonons' mean energy is 9 meV, and so the Huang–Rhys factor is 26. That makes the band 0.11 eV wide at half its height in the cold, and 0.26 eV at 300 K. The two states' parabolas cross 0.00 eV up, which is the classical barrier to capture without light. Any error in DD-RSH-CAM's gap passes into these energies. This capture is at the level (+3/+2), 0.23 eV above the valence-band top and 0.24 eV below the conduction-band bottom. That isn't among the levels above, since the state at a charge of +2 misses being stable by 0.06 eV where it comes nearest. In that state, with one unpaired electron and 59% of the atoms' spin on three Te and one Sb, it has 3 Te at 2.27 to 2.30 Å and 1 Sb at 2.28 Å, and one Sb atom has moved 1.1 Å away from it.", "A shallow level's depth isn't the hybrid's own, since the model takes the mass and permittivity that the study in r²SCAN used."]}, "run_times": ["HSE06 single point, with a search for lower states, in our DFT code, 2 runs (50 to 51 atoms): 237 to 666 s each on 8 vCPUs (Intel Xeon).", "HSE06 relaxation, with a search for lower states, in our DFT code, 7 runs (50 to 51 atoms): 373 to 2,398 s each on 8 vCPUs (AMD EPYC, Intel Xeon).", "HSE06 band edges of the host in our DFT code (10 atoms): 12 s on 16 vCPUs (AMD EPYC).", "HSE06 relaxation of the host's own cell in our DFT code (10 atoms): 47 s on 8 vCPUs (AMD EPYC).", "HSE06 band edges of the host in our DFT code (10 atoms): 24 s on 8 vCPUs (AMD EPYC).", "DD-RSH-CAM single point, with a search for lower states, in our DFT code, 2 runs (50 to 51 atoms): 323 to 892 s each on 8 vCPUs (Intel Xeon).", "DD-RSH-CAM relaxation, with a search for lower states, in our DFT code, 7 runs (50 to 51 atoms): 202 to 1,245 s each on 8 vCPUs (AMD EPYC, Intel Xeon).", "DD-RSH-CAM band edges of the host in our DFT code (10 atoms): 14 s on 16 vCPUs (AMD EPYC).", "DD-RSH-CAM relaxation of the host's own cell in our DFT code (10 atoms): 58 s on 8 vCPUs (AMD EPYC).", "DD-RSH-CAM band edges of the host in our DFT code (10 atoms): 74 s on 8 vCPUs (Intel Xeon).", "HSE06 single point of a reference in our DFT code (12 atoms): 18 s on 8 vCPUs (AMD EPYC).", "r²SCAN+rVV10 single point, with a search for lower states, in our DFT code, 3 runs (50 to 51 atoms): 73 to 158 s each on 8 vCPUs (Intel Xeon).", "r²SCAN+rVV10 single point of a reference in our DFT code (12 atoms): 3 s on 8 vCPUs (AMD EPYC).", "G₀W₀ of the host in our DFT code (10 atoms): 101 s on 16 vCPUs (Intel Xeon).", "G₀W₀ of a doped supercell in our DFT code, 2 runs (51 atoms): 86 to 87 s each on 16 vCPUs (AMD EPYC)."]}